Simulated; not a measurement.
{"formula": "Cu2CdSiTe4", "space_group": "I-42m", "property": "point defect", "of": {"defect": "Si on Cu's site"}, "method": {"name": "HSE06 supercell at one k-point, with the atoms held where r²SCAN+rVV10 left them after a search in PBEsol, and corrected for its size", "program": "VASP 6.6.1, with our DFT code for the band gap and the permittivities, and pydefect 0.10.1 for the correction", "known_error": "This sort of defect wasn't checked systematically, but donors' levels deeper than 0.1 eV were 0.3 eV from measured ones on average, and anion vacancies' 0.5 eV."}, "notes": ["Charges from +3 to −1 were calculated, in a supercell of 48 atoms whose images lie 11.3 Å apart. There, at one mean-value k-point, away from Γ, VASP relaxed 14 defect structures with PBEsol, and then, with r²SCAN+rVV10, the best at each charge that the defect held. A relaxation stops, often at its first step in the second functional, once it is predicted to gain under 4 meV more in the first or 8 meV in the second, and that gain is counted. One that runs out of steps may have up to 50 meV left. The size correction (after Kumagai and Oba) uses a static permittivity of 12.4 to 12.6 by axis.", "The remaining notes are on the crystal's structure and ground state.", "r²SCAN+rVV10 puts Cu's and Ag's filled d levels too high, so such a compound's gap is typically 0.6 to 1.1 eV too narrow, and can close.", "With spin–orbit coupling a gap in r²SCAN+rVV10 is usually too narrow, so it needn't be nearer the real one than the gap without."], "caution": "Some of these results are doubtful; see the notes after them.", "values": {"host_band_gap_eV": 1.29, "stable_charges": [3, 1, 0], "transition_levels": [{"charges": "+3/+1", "above_valence_band_eV": 0.05, "below_conduction_band_eV": 1.24}, {"charges": "+1/0", "above_valence_band_eV": 1.07, "below_conduction_band_eV": 0.22}]}, "structure": {"cell": {"a": 6.116, "c": 11.785}, "sites": [["Cu", "4d", 0, 0.5, 0.25], ["Cd", "2a", 0, 0, 0], ["Si", "2b", 0, 0, 0.5], ["Te", "8i", 0.2299, 0.2299, 0.3652]], "relaxed_in": "r²SCAN+rVV10", "starting_structure": "a calculated one from the Materials Project"}, "ground_state": {"method": "r²SCAN+rVV10", "program": "our DFT code", "energy_above_hull_meV_per_atom": 8, "magnetic_order": "none"}, "notes_on_the_results": {"notes": ["VASP then ran HSE06 on five of the defect's structures and on the perfect cell, with the atoms held. Those are the states that were stable in r²SCAN or might become so, and the hybrid hasn't tested any other charge. The valence-band top is the perfect cell's highest level, moved by r²SCAN's step from its k-point to the true top, and the gap of 1.3 eV is HSE06's by our DFT code. These values leave out spin–orbit coupling, which narrows the ground state's gap by 0.17 eV.", "As the Fermi level rises through the gap, the defect's charge goes from +3 to +1, then 0. (+3/+1) lies 0.05 eV above the valence-band top and 1.24 eV below the conduction-band bottom. It takes more than one electron at once (negative U), and there the charge +2 lies 0.12 eV higher. (+1/0) lies 1.07 eV above the valence-band top and 0.22 eV below the conduction-band bottom. No negative state was found to be stable in the gap (though the crossing (0/−1) lies only 0.01 eV inside the conduction band).", "Counting from the valence-band top, the study from r²SCAN+rVV10's energies, in the same gap, has (+3/+1) at 0.05 eV; (+1/0) at 1.04 eV; (0/−1) at 1.29 eV.", "At a charge of +3, it has 4 Te at 2.60 Å, where Cu had 4 Te at 2.56 Å. At a charge of +1, it has 1 Cu at 2.51 Å, 3 Te at 2.70 to 2.94 Å, 1 Cd at 2.92 Å and 1 Si at 3.06 Å, where Cu had 4 Te at 2.56 Å (of which 1 Te is now 4.55 Å away), and lies 2.1 Å off the site. At a charge of 0, with one unpaired electron, it has 1 Cu at 2.47 Å, 3 Te at 2.65 to 3.00 Å, 1 Cd at 2.86 Å and 1 Si at 3.01 Å, where Cu had 4 Te at 2.56 Å (of which 1 Te is now 4.65 Å away), and lies 2.3 Å off the site.", "That near the valence-band top, and at so high a charge, (+3/+1) may not lie in the gap at all, given the error of the correction for the cell's size.", "At a charge of +1 and 0 it has moved so far that it is really an interstitial beside a vacancy. Only the nearest neighbours are listed, so longer bonds may be left out."]}, "run_times": {"this_property": ["Our DFT code, r²SCAN single point, 2 runs (8 atoms): 11 s (75 k-points) and 17 s (200 k-points) on 4 vCPUs (Intel Xeon).", "Our DFT code, r²SCAN single point with band energies, 3 runs (8 atoms, 5×5×5 k-mesh): from 7 s (bands at 4 k-points) to 17 s (bands at 70 k-points) on 4 vCPUs (AMD EPYC), summing to 32 s.", "Our DFT code, HSE06 single point with band energies (8 atoms, 75 k-points, bands at 3 k-points): 75 s on 16 vCPUs (Intel Xeon).", "Our DFT code, r²SCAN DFPT Γ-point phonons, permittivity and Born charges with their ground state (8 atoms, 200 k-points, further k-points of its own for the field's response): 4.3 min on 4 vCPUs (Intel Xeon 6975P-C).", "pydefect, finite-size charge corrections, 19 runs: 2 to 3 s each on 4 vCPUs, summing to 40 s.", "Its runs, timed or not, include those on the perfect crystal, and the semilocal search for the defect's structures."]}}